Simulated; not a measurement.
{"property": "XPS core-level shifts at a defect", "host": "silicon", "formula": "Si", "space_group": "Fd-3m", "defect": "Sn on a site of Si next to a vacancy of Si", "symbol": "Sn_Si–v_Si(-2)", "charge": -2, "series": ["Core-level shifts of Sn in silicon", "Core-level shifts of the host's atoms around a guest on a site of Si next to a vacancy of Si in silicon"], "method": "Every value is calculated by DFT, and not measured, in the plane-wave PAW program VASP 6.6.1. The cell has 216 sites, on a lattice from r²SCAN in our DFT code, with one mean-value k-point, a cutoff of 320 eV and the PAW files Si_GW and Sn_d. The start is the lowest state of this charge in an earlier search of many sites, shapes and spins, in r²SCAN and HSE06. Its relaxation is in the meta-GGA r²SCAN, as a closed shell. That state's bonds, charges and core levels are used to choose at most three atoms, within 5.5 Å of the defect. On that structure, r²SCAN, the screened hybrid HSE06 and the GGA PBEsol give each one's binding energy as the difference of two total energies (ΔSCF), without and with a whole core hole. Its electron leaves the cell, the valence electrons relax, and the atoms and the other core electrons are held. The hole has no spin, and there is no spin–orbit coupling. Such an energy holds a constant of the PAW file, so only its shift is given, from a reference in the same supercell. Our own code aligns each cell with the perfect one by its far atoms' core levels, and takes out the potential of a charged defect's images, as Kumagai and Oba's point charges (Phys. Rev. B 89, 195205) in the crystal's calculated static permittivity. The warm-ups start from neutral atoms' density, which in a charged cell draws a harmless warning from VASP's mixer (BRMIX).", "definitions": "A positive shift is to a higher binding energy. It's that between two peaks of one sample, with one Fermi level, in the limit of few defects. A defect that moves the Fermi level also moves all the peaks together, which isn't counted. A charged defect's own potential is counted, with no screening by free carriers or by a nearby defect of the other sign. The initial-state part is from the Kohn–Sham core level in the ground state, and the screening part is the rest, which is negative where the electrons screen the hole better than at the reference. The final state is the one that an SCF with a closed shell reached, and there are no satellites, widths or intensities. Few atoms lie beside a dilute defect, so a shift doesn't show that its peak could be seen. A small v is a vacancy.", "lab_check": "This method missed its lab check, whose mark was a mean miss of 25%. On 36 shifts of a host's atom with one or two known bonds changed, r²SCAN's mean miss was 0.63 eV, or 56% of the measured shifts' mean size (59% in HSE06 and 52% in PBEsol). Of the 34 that were measured at 0.3 eV or more, it gave 33 the right sign and 1 almost no shift, but it gave the smaller shift of Si–H in silicon the wrong sign. All are lines of O, C, Si, Ge or As, so no metal's line was checked, and none was measured at a lone defect in a bulk crystal. They are of the same bond at a surface, at an interface or in a film, where its strain, screening and charge differ. Our shift was too large in 13 of the 14 where our defect was charged (mostly O–H), and too small in 15 of the 22 where it was neutral. On 6 shifts between two forms of a guest, mostly in heavily doped or implanted samples, r²SCAN's mean miss was 2.55 eV (89%), with every sign right. Most of that miss is from two shifts in SiO₂ between forms of opposite charge, which it made about 2.5 times too large.", "known_error": "In our tests in r²SCAN, a cell about twice as large moved 35 shifts at 16 charged defects by a mean 0.02 eV (1.5% of their mean size) and at most 0.08, and 12 shifts at 6 neutral ones by a mean 0.04 eV (6%) and at most 0.15, at a deep defect in silicon. A cutoff of 600 eV with harder PAW files for the light elements moved 20 shifts by a mean 0.01 eV (0.7%). Like atoms' core levels in the perfect cells differ by up to 0.04 eV, and mostly by under 0.01, so a shift of under 0.1 eV means little. Searching 61 defects again, with three times the random moves, found a lower state at 7 of their 183 stable charges (4%).", "notes": ["With one k-point, atoms that should be alike beside a deep defect in silicon can differ in their places and shifts, and the most shifted of them is the one given. ", "In our tests on a few gas molecules, the frozen core of this PAW file for Si made Si 2p shifts about 10% larger than all-electron ΔSCF's in PySCF with bonds to F or Cl, and about 20% with bonds to O."], "lines": [{"line": "Sn 3d", "atom": "Sn1", "which": "the defect's own Sn", "neighbours_in_r²SCAN": "6 Si at 2.81 Å", "against": "the line of Sn_Si(0) in the same crystal", "shift_eV": {"r²SCAN": -0.51, "HSE06": -0.4, "PBEsol": -0.47}, "agreement_between_methods": "The three methods agree on the sign. They span 0.11 eV, or 24% of their mean size.", "parts_in_r²SCAN_eV": {"initial_state": -0.47, "screening": -0.04}, "alignment_and_images_included_in_r²SCAN_eV": -0.47, "reference_sites_in_r²SCAN": [{"neighbours": "4 Si at 2.53 Å"}]}, {"line": "Si 2p", "atom": "Si3", "which": "the Si whose bonds the defect changes most, or one of several such, which is on or near a site of its own, 2.3 Å from the nearest part of the defect", "neighbours_in_r²SCAN": "3 Si at 2.35 to 2.39 Å and 1 Sn at 2.81 Å", "against": "the line of Si in the perfect crystal", "shift_eV": {"r²SCAN": -1.09, "HSE06": -1.09, "PBEsol": -0.99}, "agreement_between_methods": "The three methods agree on the sign. They span 0.10 eV, or 9% of their mean size.", "parts_in_r²SCAN_eV": {"initial_state": -0.86, "screening": -0.23}, "alignment_and_images_included_in_r²SCAN_eV": -0.43, "reference_sites_in_r²SCAN": [{"neighbours": "4 Si at 2.36 Å"}]}], "structure_in_r²SCAN": {"shape": "One Sn lies between the sites, with 6 Si at 2.81 Å. A 4-fold site of Si is empty, 1.18 Å from the Sn. A 4-fold site of Si is empty, 1.18 Å from the Sn. The two empty sites are 2.36 Å apart.", "largest_force_eV_per_Å": 0.02, "triplet_above_the_closed_shell_at_this_structure_and_k_point_eV": 0.5, "nearest_and_most_shifted_atoms": {"columns": "atom, x, y and z (Å from the defect's middle), and initial-state shift (eV; Si 2p and Sn 3d) from its own site in the perfect crystal, or for one of the defect's own atoms from its reference", "rows": ["Sn1 -0.001 0.001 0.000 -0.47", "Si2 -1.918 -0.738 1.918 -0.86", "Si3 1.919 0.738 -1.918 -0.86", "Si4 1.915 -1.907 0.755 -0.83", "Si5 -0.754 -1.908 -1.915 -0.83", "Si6 0.756 1.907 1.915 -0.83", "Si7 -1.915 1.908 -0.755 -0.83", "Si8 3.302 -3.300 -0.619 -0.36", "Si9 -3.301 3.299 0.619 -0.36", "Si10 -0.618 3.299 3.302 -0.36", "Si11 0.619 -3.300 -3.302 -0.36", "Si12 3.307 -0.619 -3.307 -0.39", "Si13 -3.306 0.619 3.307 -0.39", "Si14 -3.412 -2.072 0.697 -0.65", "Si15 -0.697 -2.072 3.412 -0.65", "Si16 3.413 2.072 -0.698 -0.65", "Si17 0.698 2.072 -3.413 -0.65"]}, "references": {"Sn_Si(0)": "One Sn lies on a 4-fold site of Si, with 4 Si at 2.53 Å."}, "primitive_cell_Å": ["0.0000 2.7221 -2.7221", "-2.7221 -2.7221 0.0000", "0.0000 2.7221 2.7221"], "supercell_matrix": [[-3, -6, -3], [-3, 0, 3], [-3, 0, -3]], "nearest_image_Å": 16.3}, "run_times": ["r²SCAN relaxation in VASP, with core levels and a triplet's single point, 2 runs (215 to 216 atoms): 833 to 878 s each on 16 vCPUs (AMD EPYC).", "r²SCAN relaxation of the perfect cell in VASP, with core levels and Bader charges (216 atoms): 466 s on 16 vCPUs (AMD EPYC).", "r²SCAN single point in VASP, and its Bader charges in critic2 (216 atoms): 447 s on 16 vCPUs (Intel Xeon).", "r²SCAN single points without a core hole and with each, in VASP, from a semilocal warm-up, 3 runs (215 to 216 atoms): 488 to 836 s each on 16 vCPUs (AMD EPYC, Intel Xeon).", "HSE06 single point without a core hole, in VASP, from a semilocal warm-up, 3 runs (215 to 216 atoms): 1,251 to 1,424 s each on 16 vCPUs (AMD EPYC).", "HSE06 single point with a core hole, in VASP, from a semilocal warm-up, 4 runs (215 to 216 atoms): 870 to 1,616 s each on 16 vCPUs (AMD EPYC).", "PBEsol single points without a core hole and with each, in VASP, from a semilocal warm-up, 3 runs (215 to 216 atoms): 297 to 430 s each on 16 vCPUs (AMD EPYC).", "PBEsol single point without a core hole, in VASP, from a semilocal warm-up (216 atoms): 156 s on 16 vCPUs (AMD EPYC)."]}